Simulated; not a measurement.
{"formula": "YbTe", "space_group": "Fm-3m", "property": "the optical frequencies, with the atoms that move in each", "method": {"name": "lattice dynamics at Γ, starting from the crystal as relaxed in SCAN", "program": "VASP 6.6.1", "run_in": "SCAN", "as_run": ["VASP calculated the vibrations at Γ from displacements in SCAN, for the relaxed crystal."], "in_general": "The harmonic frequencies at the zone centre of the primitive cell are calculated in the ground state's own method and magnetic order, for a metal or an insulator. They leave out the longitudinal shift, anharmonicity and the rest of the zone, so they can't show that a crystal is stable. Against 15 or more crystals' measurements, r²SCAN's and HSE06's highest frequency was typically 2 or 3% off, more if soft. Our DFT code gives the force constants, or VASP the forces on displaced atoms, from which our own scripts take them. The scripts impose the crystal's symmetry and the acoustic sum rule, and find the modes."}, "notes": ["VASP calculated the vibrations at Γ from displacements in SCAN, for the relaxed crystal."], "values": {"lowest_optical_vibration_at_Γ_in_cm⁻¹": 118, "highest_vibration_at_Γ_without_the_longitudinal_shift_in_cm⁻¹": 118}, "structure": {"cell": {"a": 6.235}, "sites": [["Yb", "4a", 0, 0, 0], ["Te", "4b", 0.5, 0.5, 0.5]], "relaxed_in": "SCAN", "starting_structure": "a measured one from the Crystallography Open Database"}, "notes_on_the_results": {"notes": ["Optical vibrations at Γ in cm⁻¹: 118 (×3). Its kinetic energy is 58% Te and 42% Yb.", "Each element's frequency in cm⁻¹, if one of its atoms moved in every primitive cell, all in step, with the other atoms held, as a root mean square over sites and directions: Yb 77 and Te 89. The root mean square of all the frequencies at Γ, with the three acoustic ones as zero, is 83 cm⁻¹."]}, "run_times": {"this_calculation": ["VASP, SCAN forces in one displaced cell for Γ phonons, 4 runs (2 atoms, 15×15×15 k-mesh): 2.4 to 4.0 min each on 16 vCPUs (AMD EPYC), summing to 13 min."]}}